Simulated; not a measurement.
{"property": "capture of carriers at a defect's level", "host": "α-Al₂O₃", "formula": "Al2O3", "space_group": "R-3c", "defect": "Hf on a site of Al next to Zn on a site of Al", "symbol": "Hf_Al–Zn_Al", "level": "(+2/+1)", "method": "Every value is calculated by DFT, and not measured, in our plane-wave PAW DFT code. Each is under its method's name: the screened hybrid HSE06; DD-r²SCAN, which is r²SCAN with a share of 1/ε∞ = 0.322 of unscreened exact exchange; the middle-range hybrid HISS; or plain r²SCAN, whose gap is too narrow. The cell has 190 sites, on r²SCAN's lattice, with one mean-value k-point and smooth cutoffs centred on 510 eV (HSE06 and HISS) and 540 eV (DD-r²SCAN and r²SCAN). Each charge's start came from a search of many sites, shapes and spins in r²SCAN and HSE06, on an earlier build. HSE06 relaxed those starts. To find two states that a downhill path joins, one charge's structure is then given the other charge and relaxed. Each method relaxed both states at those spins, and followed each along the line through the minima, with closed shells kept unpolarised. Lower electronic states were searched for at both minima's structures, and not at the other points. The points take a looser SCF tolerance than the default, which moved a test's energy by under 0.2 meV. Where the carrier leaves its orbital on the defect, the difference of the two curves is extended as a straight line. Levels have Kumagai and Oba's correction (Phys. Rev. B 89, 195205), and count from that method's own band edges. The ions beyond the cell are added, as a second vibration that a point charge displaces, to the relaxation energies, Huang–Rhys factors, light, barriers and cross-sections. Cross-sections follow Alkauskas, Yan and Van de Walle (Phys. Rev. B 90, 075202), on each method's anharmonic curves. All take HSE06's electron–phonon coupling with the bands within 26 meV of the edge, uncorrected for the cell's charge, and a point charge's Sommerfeld factor at HSE06's harmonic mean mass. That analysis is by our own code. There is no spin–orbit coupling, dispersion term, vibrational entropy or narrowing of the gap by vibrations.", "lab_check": {"result": "This kind missed most of the marks that were set before it was compared with measurements. Only its levels passed. The figures are HSE06's, mostly for Si, Ge and GaN, and no gate oxide or silicon nitride was checked.", "levels": "Passed in HSE06 and DD-r²SCAN, and missed in the other two. 55 of 57 were found, and missed by 0.13 eV on average (10% of the gap), and by up to 0.67. DD-r²SCAN's missed by 0.13, HISS's by 0.18 and r²SCAN's by 0.28. Differences within a host missed by 0.14 eV, which is 90% of their mean size, though those over 0.2 eV had the right sign in 93% of pairs. The only three in oxides (Ga₂O₃ and ZnO) were all about 0.4 eV too shallow (34 to 71% of their depth). HSE06's gaps of GaN and AlN are 8% too narrow, and the other hybrids' 5 to 16% too wide. Oxides' gaps may be further off.", "relaxation_energies": "Missed. 20 were too large by 0.17 eV on average (53% of the measured mean), as an offset and not a factor, and the other hybrids' were larger still. In GaN about 0.07 eV of that comes from how the measured ones are defined. Changes within a host were good to 28%, and those over 0.1 eV had the right sign in 96% of pairs. Ten phonon energies were 37% too low, largely as they leave out the ions beyond the cell.", "light": "Missed. All 16 energies were too low, by 0.45 eV on average (17%; DD-r²SCAN's missed by 12% and HISS's by 11%) and by up to 1.3 in ZnO, though changes over 0.2 eV within a host all had the right sign. Ten widths in GaN were within 11% on average, but their order was unreliable.", "cross_sections": "Missed badly. 30 of 44 got a value. The 16 that release under three times their relaxation energy were off by a median factor of 10, and by up to 10⁵. The other 14 were off by a median factor of about 6,000, and by up to 10¹⁰ or more, nearly all too low, as were all 7 at attractive centres.", "barriers": "Missed. The cross-sections' own had a value for only 11, which missed by 0.02 eV on average, or as much as their size. Of the 16 classical barriers on the curves, 8 were under 0.1 eV, and the rest were 0.12 to 2.3 eV. So a high barrier or a small cross-section here doesn't show that the real capture is slow."}, "known_error": "A random sample, of 69 levels of 25 defects, was repeated in HSE06 in a cell about twice as large, at one k-point. In gaps over 2 eV the levels moved by 0.3% of the gap on average, the relaxation energies by 1.5% of their mean and the barriers by 5% of theirs. In narrower gaps those were 1.3%, 7% and 27%, the last mostly in a few cases. Cross-sections typically moved under twofold, but at worst by over 10⁵ (in Ge). By the later, fuller set of those repeats, about one in nine distances between the minima, and one in seven Huang–Rhys factors, moved by 10% or more. Searching 26 crossings in all coordinates changed their barriers by about 20% of their mean, and lowered 5 by over 0.1 eV. In a small cell, VASP's HSE06 repeated 172 sums of the two relaxation energies to 0.3% of their mean in the wider gaps, and to 0.5% in the narrower. In one more it ended in another electronic state, and was 55% higher. A barrier that rests on an extended curve is rough. Searching 61 defects again, with three times the random moves, found a lower state at 7 of their 183 stable charges (4%).", "definitions": "Q is the mass-weighted distance along the straight line from the higher charge's minimum (x = 0) to the lower's (x = 1). A charge's relaxation energy is its energy at the other's structure above its own minimum. Its phonon energy is from the cell's curvature along Q about that minimum, and its Huang–Rhys factor counts the phonons in its relaxation. A barrier on the curves is the least classical energy at which the two states meet, with the carrier at its band's edge. Tunnelling or a crossing off the line can make a real activation energy far lower, and a repulsive centre's field adds to it. Marcus's is (released − λ)²/4λ, for the mean relaxation energy λ, where the two are within twofold. A capture is inverted if it releases more than the final charge's relaxation energy. Light's energies are vertical ones, between the level and that band's edge. They're given where they lie in the gap and both charges keep the carrier on the defect, and don't show that it glows. A width is at half height, for a Gaussian. It takes one vibration along the line for all those in the cell, and so is narrower than they would give wherever soft and stiff ones both take part. A cross-section is for direct capture by many phonons alone, into one final structure, and is the coefficient over √(3kT/m), with the density-of-states mass. It leaves out capture through excited or hydrogen-like states, other vibrations, Auger capture and light, so a real one can be far larger. The carrier is taken to be in its band, though many oxides trap holes by themselves. A host's atom between the sites, with an empty site beside it, has sometimes just swung aside by about 1 Å, with its bonds whole. A small v is a vacancy.", "notes_with_values_in_HSE06_unless_they_name_another_method": ["Some of these results are doubtful; see the notes after them."], "band_gap_eV": {"HSE06": 8.11, "DD-r²SCAN": 10.15, "HISS": 9.45, "r²SCAN": 7.15}, "level_above_valence_band_eV": {"HSE06": 0.3, "DD-r²SCAN": 1.32, "HISS": 0.78, "r²SCAN": -0.19}, "distance_between_the_minima_u½Å": {"HSE06": 1.98, "DD-r²SCAN": 2.34, "HISS": 2.28, "r²SCAN": 0.79}, "longest_move_of_an_atom_Å": {"HSE06": 0.17, "DD-r²SCAN": 0.2, "HISS": 0.19, "r²SCAN": 0.06}, "part_of_each_relaxation_energy_from_ions_beyond_the_cell_eV": 0.39, "states": [{"charge": 2, "net_spin_μB": 2, "structure_in_HSE06": "One Hf lies on a 6-fold site of Al, with 6 O at 1.97 to 2.13 Å. One Zn lies 0.36 Å from a 6-fold site of Al, with 4 O at 1.88 to 2.11 Å. Those two atoms are 3.58 Å apart.", "relaxation_is_a_rough_one_from_an_extended_curve_in": "r²SCAN", "relaxation_energy_eV": {"HSE06": 0.88, "DD-r²SCAN": 1.36, "HISS": 1.31, "r²SCAN": 0.56}, "phonon_energy_meV": {"HSE06": 39, "DD-r²SCAN": 41, "HISS": 42, "r²SCAN": 49}, "Huang_Rhys_factor": {"HSE06": 16.0, "DD-r²SCAN": 27.0, "HISS": 25.0, "r²SCAN": 7.0}}, {"charge": 1, "net_spin_μB": 1, "structure_in_HSE06": "One Hf lies on a 6-fold site of Al, with 6 O at 1.95 to 2.13 Å. One Zn lies on a 6-fold site of Al, with 6 O at 1.90 to 2.35 Å. Those two atoms are 3.57 Å apart.", "relaxation_energy_eV": {"HSE06": 1.2, "DD-r²SCAN": 1.65, "HISS": 1.64, "r²SCAN": 0.62}, "phonon_energy_meV": {"HSE06": 47, "DD-r²SCAN": 46, "HISS": 47, "r²SCAN": 57}, "Huang_Rhys_factor": {"HSE06": 21.0, "DD-r²SCAN": 31.0, "HISS": 30.0, "r²SCAN": 7.7}}], "electron_capture": {"reaction": "Hf_Al–Zn_Al(+2) + e⁻ → Hf_Al–Zn_Al(+1)", "centre": "attractive", "energy_released_eV": {"HSE06": 7.82, "DD-r²SCAN": 8.83, "HISS": 8.66, "r²SCAN": 7.34}, "barrier_rests_on_an_extended_curve_in": "HSE06, DD-r²SCAN, HISS and r²SCAN", "barrier_on_the_curves_eV": {"HSE06": "over 2.5", "DD-r²SCAN": "over 2.5", "HISS": "over 2.5", "r²SCAN": "over 2.5"}, "Marcus's_barrier_eV": {"HSE06": "over 2.5", "DD-r²SCAN": "over 2.5", "HISS": "over 2.5", "r²SCAN": "over 2.5"}, "emitted_light_eV": {"HSE06": 6.61, "DD-r²SCAN": 7.19, "HISS": 7.02, "r²SCAN": 6.71}, "its_width_at_0_K_eV": {"HSE06": 0.59, "DD-r²SCAN": 0.72, "HISS": 0.73, "r²SCAN": 0.55}, "doubts_on_the_cross_section": "In HSE06 the capture releases over three times its relaxation energy, where one vibration gives far too little, and other routes usually take over. An attractive centre often captures much faster through its hydrogen-like states.", "direct_multiphonon_cross_section_at_300_K_cm²": {"HSE06": "under 1e-24", "DD-r²SCAN": "under 1e-24", "HISS": "under 1e-24"}, "in_HSE06": {"coupling_eV_per_u½Å": 0.052, "coupling_taken_at": "Hf_Al–Zn_Al(+1)", "Sommerfeld_factor_at_300_K": 20.0}}, "hole_capture": {"reaction": "Hf_Al–Zn_Al(+1) + h⁺ → Hf_Al–Zn_Al(+2)", "centre": "repulsive", "energy_released_eV": {"HSE06": 0.3, "DD-r²SCAN": 1.32, "HISS": 0.78, "r²SCAN": -0.19}, "barrier_rests_on_an_extended_curve_in": "DD-r²SCAN and HISS", "barrier_on_the_curves_eV": {"HSE06": 0.14, "DD-r²SCAN": 0.0, "HISS": 0.08, "r²SCAN": 0.26}, "Marcus's_barrier_eV": {"HSE06": 0.13, "DD-r²SCAN": 0.01, "HISS": 0.08, "r²SCAN": 0.26}, "absorbed_light_that_frees_the_carrier_eV": {"HSE06": 1.5, "DD-r²SCAN": 2.96, "HISS": 2.42, "r²SCAN": 0.44}, "doubts_on_the_cross_section": "With the coupling at Hf_Al–Zn_Al(+1) instead, HSE06 gives 1.1e-19 cm².", "direct_multiphonon_cross_section_at_300_K_cm²": {"HSE06": 1e-20, "DD-r²SCAN": 8.5e-19, "HISS": 8e-20}, "its_range_among_the_hybrids_in_decades": 1.9, "in_HSE06": {"coupling_eV_per_u½Å": 0.0072, "coupling_taken_at": "Hf_Al–Zn_Al(+2)", "Sommerfeld_factor_at_300_K": 0.0013, "coefficient_at_300_K_cm³_per_s": 8.3e-14, "cross_section_cm²": {"150 K": 5.4e-22, "450 K": 5.9e-20}, "its_activation_energy_near_300_K_eV": 0.11}}, "agreement_between_methods": {"the_level_lies": {"in the gap's lower half": "HSE06, DD-r²SCAN and HISS", "outside the gap": "r²SCAN"}, "the_lower_barrier_on_the_curves_is": {"the hole's": "HSE06, DD-r²SCAN, HISS and r²SCAN"}, "the_electron's_capture_is": {"inverted": "HSE06, DD-r²SCAN, HISS and r²SCAN"}, "the_hole's_capture_is": {"not inverted": "HSE06, DD-r²SCAN, HISS and r²SCAN"}, "range_of_λ_among_the_hybrids_as_percent_of_its_mean": 34}, "atoms_in_HSE06": {"orbital_that_takes_the_carrier": "By Löwdin's projections at x = 0.5 and one k-point, which can make like atoms differ, it has 47% on O11 (mostly p), 13% on O14 (mostly p), 7% on O1 (mostly p) and 7% on O6 (mostly p), and 5% on the half of the atoms that is furthest from the defect.", "bonds_and_near_distances_that_change_most_Å_from_+2_to_+1": ["O11–Zn1 2.521 → 2.213", "O11–O14 2.41 → 2.64", "O11–Al2 1.928 → 1.826", "Al3–O15 1.864 → 1.956", "O14–Al4 2.046 → 1.957", "O11–Al1 1.960 → 1.875", "Al2–O12 1.902 → 1.984"], "columns": "atom | place at x = 0, in Å from the defect's middle | move to x = 1, in Å | moments at x = 0 and 1, in μB | Bader charges likewise", "nearest_atoms": ["Hf1 | -1.16 -0.67 1.19 | -0.03 0.00 0.02 | 0.00 0.00 | 2.74 2.73", "Zn1 | 1.16 0.67 -1.19 | 0.06 0.00 0.13 | 0.04 0.05 | 1.37 1.40", "O1 | 2.16 2.19 -1.63 | 0.00 0.01 -0.04 | 0.05 0.02 | -1.57 -1.61", "O2 | 2.00 -0.93 -1.72 | -0.02 0.00 -0.01 | 0.01 0.02 | -1.61 -1.62", "O3 | -0.66 0.84 -1.67 | 0.04 0.00 0.00 | 0.01 0.02 | -1.61 -1.62", "O4 | -2.03 -2.28 0.46 | 0.00 -0.01 0.00 | 0.00 0.00 | -1.59 -1.60", "O5 | -2.20 0.85 0.46 | -0.01 0.01 -0.01 | 0.00 0.00 | -1.59 -1.60", "O6 | 0.71 -0.50 0.52 | -0.08 -0.10 0.01 | 0.06 0.01 | -1.50 -1.52", "O7 | -0.48 -1.98 2.70 | -0.01 -0.01 0.01 | 0.00 0.00 | -1.63 -1.64", "O8 | -0.41 0.62 2.71 | 0.01 0.01 -0.01 | 0.01 0.01 | -1.63 -1.63", "O9 | -2.68 -0.63 2.68 | -0.02 0.01 0.02 | 0.00 0.00 | -1.63 -1.64", "O10 | 0.34 2.08 0.66 | 0.00 -0.02 -0.03 | 0.66 0.63 | -1.11 -1.14", "O11 | 2.81 0.79 0.71 | -0.11 -0.02 -0.12 | 0.64 0.03 | -1.13 -1.65", "Al1 | 1.27 0.71 1.93 | 0.03 0.00 -0.08 | 0.01 0.01 | 2.59 2.59", "Al2 | 3.61 2.15 -0.39 | -0.05 -0.07 0.05 | 0.01 0.00 | 2.59 2.59", "Al3 | 3.63 -0.78 1.38 | -0.05 0.10 -0.05 | 0.01 0.00 | 2.59 2.59", "O12 | 4.31 3.37 -1.67 | 0.01 -0.01 0.01 | 0.00 0.00 | -1.72 -1.72", "O13 | -0.28 3.42 2.61 | 0.00 0.01 0.01 | 0.16 0.12 | -1.60 -1.63", "O14 | 4.27 0.61 2.62 | 0.04 -0.03 0.06 | 0.18 0.00 | -1.58 -1.72", "Al4 | 3.54 -0.68 4.03 | 0.03 0.01 -0.04 | 0.00 0.00 | 2.59 2.59", "O15 | 4.29 -1.96 2.67 | 0.00 0.02 -0.02 | 0.00 0.00 | -1.73 -1.72"]}, "curves_in_HSE06": {"columns": "x | Q in u½Å | the cell's energy in eV above its own minimum, of Hf_Al–Zn_Al(+2) | of Hf_Al–Zn_Al(+1). Brackets mark a point that the curve leaves out, as one charge's electrons are changing their state there or before it, and a dash one that wasn't obtained.", "points": ["-1.76 | -3.48 | 2.609 | –", "-1.30 | -2.59 | 1.407 | –", "-0.87 | -1.73 | 0.611 | (2.130)", "-0.45 | -0.90 | 0.161 | 1.395", "0.00 | 0.00 | 0.000 | 0.809", "0.25 | 0.50 | 0.043 | 0.511", "0.50 | 0.99 | 0.161 | 0.245", "0.75 | 1.49 | 0.321 | 0.064", "1.00 | 1.98 | 0.488 | 0.000", "1.37 | 2.72 | (0.777) | 0.153", "1.73 | 3.44 | (1.266) | 0.616", "2.09 | 4.14 | – | 1.423", "2.44 | 4.84 | – | 2.635"]}, "repeats": {"HSE06_in_80_sites_at_one_k_point": {"level_above_valence_band_eV": 0.26, "distance_u½Å": 1.85, "relaxation_energies_eV": [0.92, 1.21], "barriers_eV": {"electron": "over 2.5", "hole": 0.16}, "sum_of_that_cell's_own_two_relaxation_energies_at_those_structures_eV": {"HSE06 in our DFT code": 1.072, "HSE06 in VASP 6.6.1, at 600 eV": 1.053, "the RPA on HSE06's orbitals, in our DFT code, for which one k-point is rough, above all in a narrow gap": 0.913}}, "HSE06_in_380_sites_at_one_k_point": {"note": "A relaxation energy is a rough one, from an extended curve.", "level_above_valence_band_eV": 0.33, "distance_u½Å": 2.03, "relaxation_energies_eV": [1.04, 1.19], "barriers_eV": {"electron": "over 2.5"}, "cross_sections_at_300_K_cm²": {"electron": "under 1e-24", "hole": 1.3e-20}}}, "host_crystal": {"primitive_cell_Å": ["-4.7596 0.0000 0.0000", "2.3798 -4.1219 0.0000", "-2.3798 1.3740 4.3321"], "supercell_matrix": [[-2, -3, -1], [0, 2, -1], [3, 0, -1]], "nearest_image_Å": 12.7, "means_over_directions_in_r²SCAN": {"optical_permittivity": 3.1, "static_permittivity": 10.1, "mean_longitudinal_optical_phonon_meV": 108}, "masses_of_one_band_and_valley_in_HSE06": {"electron": {"density_of_states": 0.38, "harmonic_mean": 0.38}, "hole": {"density_of_states": 2.1, "harmonic_mean": 0.9}}}, "notes_on_the_results": {"notes_with_values_in_HSE06_unless_they_name_another_method": ["This Hf_Al–Zn_Al(+1) lies 0.07 eV above the lowest that was found at that charge, and so is metastable. The level between the two charges' lowest states is at 0.23 eV from the valence band's edge.", "In the search for starts this pair at +2 lay above its separated parts at every Fermi level, so there it isn't bound, and would last only while they can't move.", "In HSE06 the carrier moves to other atoms on the way to the conduction band, and the curves follow it. Its first orbital might give a lower barrier.", "In DD-r²SCAN and HISS the carrier changes its orbital on the defect between the minima. The curves keep to one orbital, so barriers beyond that change are less sure.", "In r²SCAN an atom ended over 0.25 Å from its start, so the values are for another structure than HSE06's.", "In r²SCAN the level lies outside the gap, so one of the two charges would give up its carrier to a band."]}, "run_times": ["HSE06 relaxation and search for lower electronic states in our DFT code, 4 runs (190 atoms): 24 to 39 s each on one H100.", "HSE06 in our DFT code: both charges' relaxations, the points of both curves, and the searches for lower electronic states, 3 runs (80 to 380 atoms): 134 to 586 s each on one H100.", "HSE06 relaxation of the perfect supercell, and band edges in the primitive cell, in our DFT code, 3 runs (80 to 380 atoms): 9 to 22 s each on one H200.", "HSE06 electron–phonon couplings with the band edges in our DFT code, 2 runs (190 to 380 atoms): 144 to 524 s each on one H100.", "DD-r²SCAN in our DFT code: both charges' relaxations, the points of both curves, and the searches for lower electronic states (190 atoms): 270 s on one H100.", "DD-r²SCAN relaxation of the perfect supercell, and band edges in the primitive cell, in our DFT code (190 atoms): 14 s on one H200.", "HISS in our DFT code: both charges' relaxations, the points of both curves, and the searches for lower electronic states (190 atoms): 300 s on one H100.", "HISS relaxation of the perfect supercell, and band edges in the primitive cell, in our DFT code (190 atoms): 28 s on one H200.", "r²SCAN in our DFT code: both charges' relaxations, the points of both curves, and the searches for lower electronic states (190 atoms): 1,031 s on 32 vCPUs (Intel Xeon Platinum 8488C).", "r²SCAN relaxation of the perfect supercell, and band edges in the primitive cell, in our DFT code (190 atoms): 12 s on 32 vCPUs (AMD EPYC).", "two points in the RPA on HSE06's orbitals in our DFT code, in the small cell, 2 runs (80 atoms): 131 s each on one H100."]}